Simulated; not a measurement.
{"formula": "Ca2VO4Cl", "space_group": "Pbcm", "property": "point defect", "of": {"defect": "Pm on Ca's site", "site": ["Ca", "4c", 0.1207, 0.25, 0]}, "method": {"name": "HSE06 supercell at one k-point, with the atoms held where r²SCAN left them after a search in PBEsol, and corrected for its size, with the 4f electrons of Pm held in the core, as many as Pm³⁺ has", "program": "VASP 6.6.1, with our DFT code for the band gap and the permittivities, and pydefect 0.10.1 for the correction", "known_error": "This sort of defect wasn't checked systematically, but donors' levels deeper than 0.1 eV were 0.3 eV from measured ones on average, and anion vacancies' 0.5 eV; any level at which the 4f shell of Pm gains or loses an electron is missing, and so is any charge that needs one."}, "notes": ["Charges from +1 to −1 were calculated, in a supercell of 64 atoms whose images lie 9.5 Å apart. There, at one mean-value k-point, away from Γ, VASP relaxed eleven defect structures with PBEsol, and then, with r²SCAN, the best at each charge that the defect held. A relaxation stops, often at its first step in the second functional, once it is predicted to gain under 4 meV more in the first or 8 meV in the second, and that gain is counted. One that runs out of steps may have up to 50 meV left. The size correction (after Kumagai and Oba) uses a static permittivity of 8.7 to 11.1 by axis. Of two sites it is on the one that is lowest at a charge of +1, by 0.02 eV in PBEsol. Its other charges were started only there, and on another site its levels may differ.", "The remaining notes are on the crystal's structure and ground state.", "In our tests on thirteen oxides of pentavalent V, the gap in r²SCAN was from 13% narrower than the measured one to 30% wider, and more often wider."], "caution": "Some of these results are doubtful; see the notes after them.", "values": {"stable_charges": null, "transition_levels": null}, "structure": {"cell": {"a": 6.291, "b": 7.13, "c": 11.036}, "sites": [["Ca", "4c", 0.1207, 0.25, 0], ["Ca", "4d", 0.3603, 0.528, 0.25], ["V", "4c", 0.6258, 0.25, 0], ["O", "8e", 0.2107, 0.5651, 0.0286], ["O", "8e", 0.464, 0.231, 0.624], ["Cl", "4d", 0.0146, 0.808, 0.25]], "relaxed_in": "r²SCAN", "starting_structure": "a measured one from the Crystallography Open Database"}, "ground_state": {"method": "r²SCAN", "program": "our DFT code", "energy_above_hull_meV_per_atom": 0, "magnetic_order": "none"}, "notes_on_the_results": {"notes": ["VASP then ran HSE06 on three of the defect's structures and on the perfect cell, with the atoms held. Those are the states that were stable in r²SCAN or might become so, and the hybrid hasn't tested any other charge. The valence-band top is the perfect cell's highest level, moved by r²SCAN's step from its k-point to the true top, and the gap of 4.9 eV is HSE06's by our DFT code.", "Its levels in HSE06 aren't settled, since not every run finished soundly.", "Counting from the valence-band top, the study from r²SCAN's energies, in the same gap, has (+1/0) at 3.89 eV.", "These further numbers aren't settled. By HSE06's own states, at +1 and 0, (+1/0) lies 0.98 eV below the conduction-band bottom."]}, "run_times": {"this_property": ["Our DFT code, r²SCAN single point (32 atoms, 24 k-points): 44 s on 4 vCPUs (Intel Xeon).", "Our DFT code, HSE06 single point with band energies (32 atoms, 12 k-points, bands at 1 k-point): 3.4 min on 16 vCPUs (Intel Xeon).", "Our DFT code, r²SCAN single point with band energies (32 atoms, 54 k-points, bands at 4 k-points): 11 s on 16 vCPUs (Intel Xeon).", "Our DFT code, r²SCAN DFPT Γ-point phonons, permittivity and Born charges with their ground state (32 atoms, 24 k-points, further k-points of its own for the field's response): 2.1 min on 16 vCPUs (Intel Xeon).", "pydefect, finite-size charge corrections, 12 runs: 2 to 3 s each on 4 vCPUs (AMD EPYC), summing to 30 s.", "Its runs, timed or not, include those on the perfect crystal, and the semilocal search for the defect's structures."]}}